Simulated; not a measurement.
{"formula": "CsRbGeCl4", "space_group": "I4mm", "property": "Bader charges", "method": {"name": "r²SCAN+rVV10, with Bader's analysis of the density", "program": "our DFT code", "known_error": "In our tests on over 100 crystals, our DFT code's and VASP's mean charges of an element differed by 0.01 e in the median, and by about 0.3 e at most, in perchlorates, where our DFT code's match a calculation with all the electrons."}, "notes": ["Sites are numbered by element in the order of the structure's list, and are given only where an element's atoms differ by 0.05 e or more.", "A Bader charge is not an oxidation state: in a salt it's usually smaller, and in an alloy it also counts how the atoms share the space.", "Our own script averages the atoms' charges, and gives any maximum of the density on a bond between two like atoms of a non-metal or metalloid to those atoms.", "The remaining notes are on the crystal's structure and ground state.", "The gap of a halide in r²SCAN+rVV10 is typically 25 to 35% too narrow, by our tests."], "values": {"mean_charges_e": {"Cs": 0.87, "Rb": 0.88, "Ge": 1.17, "Cl": -0.73}, "charges_of_unlike_sites_e": {"Cl1": -0.8, "Cl2": -0.74, "Cl3": -0.69}, "mean_basin_volumes_Å3": {"Cs": 38.4, "Rb": 29.3, "Ge": 15.5, "Cl": 33.4}}, "structure": {"cell": {"a": 5.189, "c": 16.702}, "sites": [["Cs", "2a", 0, 0, 0], ["Rb", "2a", 0, 0, 0.2825], ["Ge", "2a", 0, 0, 0.6456], ["Cl", "2a", 0, 0, 0.4762], ["Cl", "2a", 0, 0, 0.797], ["Cl", "4b", 0, 0.5, 0.1483]], "relaxed_in": "r²SCAN+rVV10", "starting_structure": "a calculated one from the Alexandria database"}, "ground_state": {"method": "r²SCAN+rVV10", "program": "our DFT code", "energy_above_hull_meV_per_atom": 32, "magnetic_order": "none"}, "notes_on_the_results": {"notes": ["The basins leave out 4% of the cell, where the density is under 0.001 electrons per bohr³."]}, "run_times": {"this_property": ["Our DFT code, r²SCAN+rVV10 single point with Bader charges (7 atoms, 200 k-points): 29 s on 4 vCPUs (Intel Xeon)."]}}